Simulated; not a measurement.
{"formula": "K3Ra2AmO6", "space_group": "C2/m", "property": "relaxed structure and formation energy", "method": {"name": "r²SCAN", "program": "dft", "known_error": "On compounds of Pa to Cm in our tests, with or without rVV10, it missed over 50 measured formation enthalpies by 0.07 to 0.08 eV per atom and 147 volumes by 2.2% on average."}, "notes": ["DFT took every step of the relaxation. No distortion of lower symmetry was looked for, except any that an order of spins or orbitals brings, so the crystal may be unstable against one.", "The values with spin–orbit coupling rest on a further run, with no atom moved and the spins started along c. All the others leave it out. With Pa to Cm we haven't tested the coupling's effect on the formation energy against measurement, and it can differ much between functionals and between programs.", "The hull is built from a list of measured and predicted phases of these elements, in the same method. Most of those were relaxed by a learned potential and then loosely by DFT, which in a few left the potential's cell as it was.", "In our tests the cohesive energies of Th to Cm missed by up to 1 eV per atom.", "The density takes Am's mass number as 243.", "A label such as K1 counts that element's sites, in the structure's order.", "Our list of phases has no other structure of this formula, so none was compared.", "Nearly all the compounds of Am and Ra from which the hull is built are copies of like elements' compounds, so a missing competing phase is likelier than usual.", "A partly filled 5f shell has several states in r²SCAN, and a calculation can end in one that is up to 0.1 eV per atom above the lowest, with another gap and another ranking of the magnetic orders. In our tests against measurement, r²SCAN bound trivalent americium too weakly, by about 0.8 eV for each Am atom, and tetravalent by 0.4. So it can make americium divalent where it really isn't.", "The moments on americium are the spins alone, without the orbital moment, which opposes the spin and is usually as large or larger. The real moments on americium, and their order, may be quite different, or they may vanish.", "Radium and americium have no stable isotopes, so this crystal is radioactive.", "With spin–orbit coupling a gap in r²SCAN is usually too narrow, so it needn't be nearer the real one than the gap without.", "r²SCAN can choose the wrong magnetic order, or give one to a crystal that really has none."], "caution": "Some of these results are doubtful; see the notes after them.", "structure": {"cell": {"a": 6.67, "b": 11.674, "c": 6.563, "beta": 109.94}, "sites": [["K", "2a", 0, 0, 0], ["K", "4g", 0, 0.3489, 0], ["Ra", "4h", 0, 0.168, 0.5], ["Am", "2d", 0, 0.5, 0.5], ["O", "4i", 0.2919, 0, 0.6925], ["O", "8j", 0.1999, 0.3665, 0.7006]], "relaxed_in": "r²SCAN", "before_relaxation": {"source": "a guess, made by putting other elements into another crystal's structure, with its cell estimated from like compounds, by learned potentials and a fit to DFT's volumes", "space_group": "C2/m", "cell": {"a": 6.592, "b": 11.536, "c": 6.597, "beta": 109.39}, "sites": [["K", "2a", 0, 0, 0], ["K", "4g", 0, 0.3422, 0], ["Ra", "4h", 0, 0.1675, 0.5], ["Am", "2d", 0, 0.5, 0.5], ["O", "4i", 0.2851, 0, 0.6925], ["O", "8j", 0.2041, 0.3618, 0.6984]]}}, "values": {"formation_energy_eV_per_atom": -2.281, "energy_above_hull_meV_per_atom": 0, "cohesive_energy_eV_per_atom": 4.35, "band_gap_eV": 1.23, "gap_is_direct": false, "least_direct_gap_eV": 1.27, "density_g_per_cm3": 6.28, "volume_Å3_per_atom": 20.02, "magnetic_order": "ferromagnetic", "kind_of_order_is_decided_in_this_method": false, "net_moment_μB_per_formula_unit": 4.0, "formation_energy_with_spin_orbit_eV_per_atom": -2.33, "band_gap_with_spin_orbit_eV": 1.08, "dimensions_of_bonding": 3, "is_polar": false, "nearest_neighbours_Å": {"Am–O": 2.17, "K–O": 2.68, "Ra–O": 2.75}, "neighbours": {"K1": "6 O (4 at 2.76 and 2 at 3.25 Å) [KO₆ octahedron, uneven bonds, angles 69 to 111°]", "K2": "6 O (2 at 2.68, 2 at 2.73 and 2 at 3.39 Å) [KO₆ octahedron, uneven bonds, angles 70 to 104°]", "Ra": "6 O (2 at 2.75, 2 at 2.77 and 2 at 2.78 Å)", "Am": "6 O (2 at 2.17 and 4 at 2.18 Å) [AmO₆ octahedron]", "O1": "1 Am at 2.17 Å, 3 K (2 at 2.68 and 1 at 3.25 Å) and 2 Ra at 2.75 Å", "O2": "1 Am at 2.18 Å, 3 K (1 at 2.73, 1 at 2.76 and 1 at 3.39 Å) and 2 Ra at 2.77 and 2.78 Å"}, "shortest_distances_of_other_pairs_Å": {"K–K": 3.53, "K–Am": 3.73, "K–Ra": 3.8, "Ra–Ra": 3.85, "Ra–Am": 3.87}, "lowest_mixture_of_other_formulas": [{"formula": "K3AmO4", "space_group": "P2/c", "share_of_atoms": 0.667, "formation_energy_eV_per_atom": -2.121, "structure_is_by_analogy": true}, {"formula": "RaO", "space_group": "Fm-3m", "share_of_atoms": 0.333, "formation_energy_eV_per_atom": -2.527, "structure_is_by_analogy": true}], "energy_above_that_mixture_meV_per_atom": -24}, "notes_on_the_results": {"notes": ["Through its 6 O, Ra shares edges with 3 Ra and 3 Am. Through its 6 O, Am shares edges with 6 Ra. That count leaves out K.", "The formation energy is relative to bcc K, bcc Ra, distorted double hcp Am (antiferromagnetic in r²SCAN, unlike the real metal) and O₂ molecules.", "The relaxed crystal is itself among the listed phases, one built by analogy with a form of K₃Ba₂UO₆.", "The magnetic order is undecided, since the lowest states are too close to rank with confidence.", "The gap depends on the order: in r²SCAN and on the same k-points, another state, with opposed spins and no net moment, has a gap that is 0.12 eV wider.", "The band gap is indirect, from the zone-boundary point k = (0.5, 0.5, −0.5) to the zone-boundary point k = (0, 1, 0). Both edges of the gap belong to the majority spin. The least direct gap within one spin lies at the zone-boundary point k = (0, 1, 0). r²SCAN puts the filled 5f levels of americium too high and the empty ones too low, so the real gap may be much wider than r²SCAN's, as it was by 1.5 to 2 eV in our tests of three dioxides. Here k is in the reciprocal axes of the conventional cell."]}, "run_times": {"relaxation_and_ground_state": ["r²SCAN single point, 10 runs (spin-polarised): from 15 s (12 atoms, 36 k-points, light settings) to 56 s (12 atoms, 36 k-points) on 4 vCPUs (Intel Xeon), summing to 4.0 min.", "r²SCAN single point, 7 runs (spin-polarised): from 12 s (24 atoms, 18 k-points, light settings) to 2.9 min (48 atoms, 48 k-points) on 16 vCPUs, summing to 5.2 min.", "r²SCAN relaxation (12 atoms, 36 k-points, spin-polarised, 8 steps): 97 s on 16 vCPUs (Intel Xeon).", "r²SCAN single point with band energies, 2 runs (12 atoms, 192 k-points, spin-polarised): 37 s (bands at 98 k-points) and 61 s (bands at 56 k-points) on 16 vCPUs (Intel Xeon).", "r²SCAN single point with band energies (12 atoms, 3×3×3 k-mesh, bands at 16 k-points, spin-polarised): 39 s on 4 vCPUs (Intel Xeon).", "r²SCAN+SOC single point with band energies, 2 runs (12 atoms, 3×3×3 k-mesh): 57 s (bands at 16 k-points) and 5.9 min (with a search for the band edges over many further k-points) on 16 vCPUs (Intel Xeon).", "Together these used 4.4 vCPU-hours."]}}